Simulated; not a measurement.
{"formula": "V6MnGa", "space_group": "Pm-3", "property": "plasma frequency and Fermi velocity", "method": {"name": "r²SCAN", "program": "The DFT code and BoltzTraP2 26.3.1", "known_error": "In our tests on 28 metals, its plasma frequencies missed the measured ones by 13% in the median and were mostly too high, most of all in the magnets Fe and FeSn, at 1.7 and 2.6 times the measured."}, "notes": ["BoltzTraP2 interpolated the bands from 791 irreducible k-points. The sums over the Fermi surface are at 300 K, without spin–orbit coupling. The plasma frequency is Drude's, unscreened. All electrons are taken to have one mean free path λ, which isn't calculated. Correlations that make electrons heavier are left out.", "These are the figures of the magnetic order that is given, and can change much with that order.", "The remaining notes are on the crystal's structure and ground state.", "r²SCAN can give a metal moments that are too large, or that the real one lacks, and can choose the wrong order."], "structure": {"cell": {"a": 4.725}, "sites": [["V", "6f", 0.2433, 0, 0.5], ["Mn", "1a", 0, 0, 0], ["Ga", "1b", 0.5, 0.5, 0.5]], "relaxed_in": "r²SCAN", "starting_structure": "a calculated one from the Open Quantum Materials Database"}, "values": {"plasma_frequency_eV": 2.74, "rms_fermi_velocity_1e5_m_per_s": 2.71, "resistivity_times_mean_free_path_1e-16_ohm_m2": 19.1, "spin_polarisation_of_current_percent": -35}, "ground_state": {"method": "r²SCAN", "program": "dft", "energy_above_hull_meV_per_atom": 27, "magnetic_order": "ferrimagnetic"}, "notes_on_the_results": {"notes": ["The mean plasma frequency is 1.56 eV for the majority spin and 2.26 eV for the minority spin, which add in squares. In these sums the two spins have 0.26 and 0.26 states per eV and atom, with root-mean-square velocities of 2.18 and 3.15 × 10⁵ m/s. With one relaxation time, the current's spin polarisation is 35%, in favour of the minority spin."]}, "run_times": {"this_property": ["r²SCAN single point with band energies (8 atoms, 864 k-points, bands at 48 k-points, spin-polarised): 25 s on 4 vCPUs (AMD EPYC).", "r²SCAN single point with band energies, 6 runs (8 atoms, 864 k-points, spin-polarised): from 13 s (bands at 121 k-points) to 28 s (bands at 791 k-points) on 16 vCPUs (AMD EPYC), summing to 1.8 min.", "BoltzTraP2, band interpolation and Boltzmann transport, 4 runs (8 atoms, 16 bands): from 8 s (48 irreducible k-points) to 15 s (791 irreducible k-points) on 4 vCPUs (AMD EPYC), summing to 43 s.", "Together these used 33 vCPU-minutes."]}}